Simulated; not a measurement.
{"material": "amorphous SiO₂/largely crystalline HfO₂ with an oxide layer of 75% Ca and 25% In", "family": "dipole layers between amorphous silica and largely crystalline hafnia", "design": {"dopant": "In", "codopant": "Ca", "share": 75}, "added_cations_1e14_per_cm2": {"Ca": 5.44, "In": 1.81}, "method": "Learned potentials made this structure. NEP89 quenched the two films, and PET-MAD relaxed them, and then, with every mass set to 25 u, melted the middle of the stack at 5000 K, held it at 3200 K for 4.5 ps, cooled it to 1400 K in 9 ps and then to 100 K, and relaxed it. r²SCAN at 500 eV (PAW, Γ point, dipole correction) then relaxed it for up to 12 steps, towards 0.12 eV/Å. Atoms tagged 0 stayed where the potentials put them, and those tagged 2 moved as one body. The undoped stacks' and crystalline oxides' values were calculated beforehand in the DFT code, with the same PAW files. A threshold shift is the vacuum step of a blank, which is the same stack with a layer of HfO₂, less this stack's.", "check_against_measurements": "This method missed its check: for six elements, differences between mean shifts were 0.32 V off, where 0.25 was allowed and predicting no change gives 0.44. That supports a large change's direction, and not its size. The other quantities are unchecked. No measured shift was compared for Ca. No measured shift was compared for In.", "limits": "There is no silicon channel, gate metal or fixed charge, and the layer was put at the interface by hand. The potentials have no explicit long-range electrostatics. PET-MAD's energies favour large dipoles more than r²SCAN's do, so it probably exaggerates differences between layers. The slab's free faces can set its gap. The melt's height is fixed by an assumed volume for each oxide, which the added thickness mostly repeats.", "note": "This is one small glass. Its step scatters from glass to glass by 0.6 to 1.2 V, depending on the layer, so only the mean of many is a prediction. A state's shares are as the DFT code divides it among the atoms, and another division would give other shares.", "zero_of_the_shifts": "The blank only adds HfO₂ to HfO₂, which should shift nothing, yet its vacuum step lies 0.26 ± 0.05 V from that of the stack with no layer, for an unknown cause. So the zero of these shifts is unsure by about that much, and those from the blank were mostly more negative than the measured ones.", "threshold_shift_of_all_cells_V": {"mean": -0.703, "standard_error": 0.071, "cells": 127, "mean_from_the_stack_with_no_layer": -0.442}, "r2SCAN": {"vacuum_step_hafnia_less_silica_eV": -0.241, "slab_gap_eV": 2.884, "highest_filled_state_shares": {"Si": 0.0, "O": 0.95, "Hf": 0.05, "Ca": 0.0, "In": 0.0}, "lowest_empty_state_shares": {"Si": 0.03, "O": 0.53, "Hf": 0.04, "Ca": 0.03, "In": 0.37}, "threshold_shift_V": -0.721, "largest_force_left_eV_per_angstrom": 0.1, "dopants": {"Ca": {"effective_coordination_number": 5.24, "oxygen_bond_angstrom": 2.39, "share_of_its_oxygens_on_Si": 0.67, "share_of_its_oxygens_on_Hf": 0.52}, "In": {"effective_coordination_number": 4.39, "oxygen_bond_angstrom": 2.117, "share_of_its_oxygens_on_Si": 0.38, "share_of_its_oxygens_on_Hf": 0.75}}, "Si_O_Si_bridges": 40, "oxygens_on_one_Si": 16, "O_O_bonds": 0}, "structure_from_the_learned_potentials": {"cell_angstrom": [10.5, 10.5, 29.0], "elements": "Si O Si O O Si Si O Si O O O O Si O Si O O O O Si O Si O O Si Si Si O O O O Si O O Si O O O Si O O O Si O Si O O O O O O O Si Si O O O O O O O Si Si Si O Si O O Si O O Hf Hf Hf Hf Hf O O O Hf Hf O Hf Hf O O O O O O Hf O O O O O O Hf Hf O Hf O O O O O O Hf O O O Hf O Hf O Hf Hf O O O O O Hf O Hf O O O O O Hf Hf O Hf Hf O O O O O O O O O O Ca Ca O O Ca O Ca O Ca Ca In O O In O", "tags": "11110010100100000000010111100001010100101010001010110011000111111111001122212222211122112112121211111212111212122212112122121212122112212111212211111111111111111", "positions_angstrom": [[7.777, 5.067, 9.086], [5.378, 2.79, 11.748], [1.46, 1.861, 11.706], [8.675, 9.544, 12.865], [0.617, 8.298, 5.93], [5.634, 7.336, 8.61], [6.067, 4.265, 11.495], [6.863, 6.361, 9.06], [8.495, 9.681, 11.245], [8.092, 10.269, 8.006], [0.619, 5.64, 6.065], [4.925, 8.157, 9.831], [3.835, 1.949, 5.44], [0.667, 4.243, 6.896], [4.625, 6.351, 7.784], [8.202, 0.136, 6.412], [4.425, 3.103, 7.681], [7.179, 9.641, 5.6], [0.771, 4.534, 8.494], [8.822, 2.155, 8.64], [4.677, 1.736, 8.519], [7.293, 4.146, 10.362], [8.435, 2.931, 7.273], [1.935, 8.908, 10.318], [7.095, 4.424, 12.783], [1.13, 4.865, 11.965], [4.348, 1.583, 11.329], [1.352, 7.004, 6.526], [7.817, 1.752, 6.289], [5.42, 7.312, 5.438], [9.778, 3.491, 6.573], [9.796, 9.308, 10.367], [3.579, 0.453, 6.082], [5.964, 3.492, 15.024], [2.006, 3.444, 6.463], [5.425, 9.097, 11.113], [9.753, 10.49, 5.931], [1.272, 7.04, 8.159], [4.74, 8.355, 12.339], [5.799, 8.831, 6.004], [5.182, 0.186, 11.185], [2.869, 7.014, 5.977], [10.257, 4.544, 12.71], [7.788, 0.97, 9.054], [6.238, 1.427, 8.843], [0.658, 9.84, 6.427], [8.388, 3.825, 14.858], [2.009, 0.063, 5.873], [9.265, 5.775, 9.189], [0.725, 9.852, 8.036], [8.07, 0.683, 10.658], [7.834, 1.128, 14.127], [3.978, 0.544, 7.66], [3.627, 3.347, 6.285], [0.006, 6.149, 16.606], [0.977, 0.904, 10.427], [5.976, 8.555, 7.597], [4.214, 4.76, 5.686], [7.401, 4.099, 7.796], [1.015, 5.965, 10.66], [7.085, 8.802, 11.058], [3.835, 1.94, 9.854], [7.017, 4.577, 14.415], [0.416, 5.948, 9.146], [7.968, 10.026, 14.312], [5.197, 5.576, 11.438], [0.818, 9.863, 9.758], [6.711, 6.095, 14.743], [4.566, 9.791, 5.522], [4.319, 6.324, 6.182], [1.664, 3.459, 11.28], [2.285, 5.666, 12.857], [6.873, 4.335, 22.03], [9.461, 2.582, 23.129], [4.21, 9.584, 23.121], [2.522, 8.065, 18.05], [9.463, 9.582, 23.126], [8.314, 0.835, 23.554], [5.464, 6.083, 21.546], [2.742, 6.084, 21.741], [1.627, 4.335, 22.033], [10.178, 0.216, 16.869], [1.4, 9.95, 17.498], [5.566, 2.55, 19.356], [9.46, 6.081, 23.128], [5.504, 4.338, 23.505], [9.454, 4.006, 19.322], [7.068, 3.093, 17.744], [0.254, 7.837, 23.495], [4.105, 7.94, 19.532], [9.592, 1.932, 16.161], [1.627, 7.835, 22.025], [4.288, 0.904, 19.557], [8.312, 4.335, 23.557], [4.193, 4.269, 19.486], [0.253, 4.33, 23.502], [6.592, 9.156, 14.608], [6.774, 8.088, 19.958], [0.296, 5.992, 19.439], [7.541, 2.238, 15.94], [1.486, 4.229, 19.86], [6.876, 7.83, 22.026], [8.908, 5.876, 16.687], [2.74, 2.587, 21.745], [6.726, 0.827, 19.875], [3.353, 0.698, 15.877], [0.716, 5.009, 17.561], [0.215, 2.577, 21.547], [0.107, 2.36, 19.415], [7.994, 6.081, 21.735], [0.52, 7.464, 17.405], [5.461, 2.593, 21.545], [6.877, 0.835, 22.027], [2.74, 9.586, 21.733], [2.777, 0.897, 18.208], [5.503, 0.836, 23.494], [4.898, 9.765, 16.022], [5.456, 9.574, 19.37], [8.314, 7.828, 23.554], [6.669, 4.395, 19.954], [7.989, 2.586, 21.74], [3.063, 7.838, 23.552], [3.181, 6.124, 18.033], [4.21, 2.586, 23.131], [1.383, 7.683, 19.811], [1.624, 0.834, 22.027], [6.221, 9.225, 17.45], [3.063, 0.833, 23.552], [2.896, 4.202, 15.793], [0.212, 9.586, 21.541], [5.504, 7.835, 23.498], [5.014, 6.126, 19.438], [2.654, 4.175, 18.067], [3.063, 4.338, 23.562], [4.212, 6.085, 23.131], [7.919, 4.964, 18.439], [5.463, 9.58, 21.538], [3.01, 1.442, 12.223], [1.35, 2.394, 17.781], [1.581, 0.999, 19.908], [0.219, 6.08, 21.548], [5.92, 1.039, 16.06], [0.254, 0.83, 23.501], [7.986, 9.582, 21.744], [9.548, 0.639, 18.672], [3.849, 9.647, 17.838], [6.48, 7.089, 12.803], [9.066, 9.036, 19.767], [8.942, 9.657, 15.624], [0.615, 5.968, 15.137], [3.07, 7.206, 11.135], [3.484, 7.895, 15.867], [8.846, 2.668, 12.437], [0.396, 1.833, 12.913], [7.304, 7.519, 16.41], [0.255, 3.591, 14.822], [4.232, 2.528, 15.636], [6.287, 6.101, 17.927], [8.992, 6.649, 19.212], [2.692, 6.182, 14.933], [4.033, 2.598, 17.747]]}, "structure_after_r2SCAN": {"cell_angstrom": [10.5, 10.5, 29.0], "elements": "Si O Si O O Si Si O Si O O O O Si O Si O O O O Si O Si O O Si Si Si O O O O Si O O Si O O O Si O O O Si O Si O O O O O O O Si Si O O O O O O O Si Si Si O Si O O Si O O Hf Hf Hf Hf Hf O O O Hf Hf O Hf Hf O O O O O O Hf O O O O O O Hf Hf O Hf O O O O O O Hf O O O Hf O Hf O Hf Hf O O O O O Hf O Hf O O O O O Hf Hf O Hf Hf O O O O O O O O O O Ca Ca O O Ca O Ca O Ca Ca In O O In O", "tags": "11110010100100000000010111100001010100101010001010110011000111111111001122212222211122112112121211111212111212122212112122121212122112212111212211111111111111111", "positions_angstrom": [[7.785, 5.072, 9.074], [5.42, 2.723, 11.716], [1.528, 1.751, 11.667], [8.868, 9.275, 12.693], [0.617, 8.298, 5.93], [5.634, 7.336, 8.61], [6.11, 4.194, 11.454], [6.863, 6.361, 9.06], [8.553, 9.561, 11.127], [8.092, 10.269, 8.006], [0.619, 5.64, 6.065], [4.915, 8.128, 9.83], [3.835, 1.949, 5.44], [0.667, 4.243, 6.896], [4.625, 6.351, 7.784], [8.202, 0.136, 6.412], [4.425, 3.103, 7.681], [7.179, 9.641, 5.6], [0.771, 4.534, 8.494], [8.822, 2.155, 8.64], [4.677, 1.736, 8.519], [7.301, 4.104, 10.296], [8.435, 2.931, 7.273], [1.97, 8.817, 10.275], [7.189, 4.299, 12.685], [1.208, 4.725, 11.868], [4.395, 1.519, 11.315], [1.352, 7.004, 6.526], [7.817, 1.752, 6.289], [5.42, 7.312, 5.438], [9.778, 3.491, 6.573], [9.822, 9.202, 10.213], [3.579, 0.453, 6.082], [6.087, 3.223, 14.868], [2.006, 3.444, 6.463], [5.464, 9.038, 11.11], [9.753, 10.49, 5.931], [1.272, 7.04, 8.159], [4.8, 8.29, 12.34], [5.799, 8.831, 6.004], [5.229, 0.127, 11.174], [2.869, 7.014, 5.977], [10.342, 4.38, 12.6], [7.788, 0.97, 9.054], [6.238, 1.427, 8.843], [0.658, 9.84, 6.427], [8.5, 3.544, 14.668], [2.009, 0.063, 5.873], [9.268, 5.784, 9.183], [0.725, 9.852, 8.036], [8.127, 0.604, 10.625], [7.984, 0.829, 13.9], [3.978, 0.544, 7.66], [3.627, 3.347, 6.285], [0.206, 5.832, 16.354], [1.021, 0.794, 10.414], [5.976, 8.555, 7.597], [4.214, 4.76, 5.686], [7.401, 4.099, 7.796], [1.048, 5.903, 10.636], [7.108, 8.747, 10.971], [3.843, 1.89, 9.858], [7.127, 4.349, 14.321], [0.423, 5.948, 9.143], [8.16, 9.739, 14.129], [5.239, 5.506, 11.431], [0.855, 9.776, 9.723], [6.819, 5.859, 14.677], [4.566, 9.791, 5.522], [4.319, 6.324, 6.182], [1.717, 3.319, 11.164], [2.431, 5.461, 12.697], [7.097, 3.949, 21.741], [9.684, 2.196, 22.84], [4.434, 9.198, 22.832], [2.745, 7.707, 17.785], [9.686, 9.195, 22.837], [8.537, 0.449, 23.265], [5.688, 5.696, 21.256], [2.966, 5.698, 21.452], [1.85, 3.949, 21.744], [10.433, -0.053, 16.599], [1.613, 9.581, 17.24], [5.771, 2.173, 19.074], [9.683, 5.694, 22.839], [5.728, 3.951, 23.216], [9.669, 3.655, 19.048], [7.254, 2.721, 17.517], [0.478, 7.45, 23.206], [4.323, 7.559, 19.234], [9.724, 1.643, 15.927], [1.85, 7.449, 21.736], [4.504, 0.542, 19.281], [8.536, 3.949, 23.268], [4.393, 3.891, 19.194], [0.477, 3.944, 23.213], [6.809, 8.831, 14.38], [7.001, 7.718, 19.655], [0.5, 5.61, 19.169], [7.677, 1.917, 15.707], [1.696, 3.832, 19.554], [7.099, 7.443, 21.737], [9.117, 5.525, 16.425], [2.963, 2.2, 21.456], [6.949, 0.45, 19.583], [3.51, 0.304, 15.568], [0.92, 4.649, 17.261], [0.439, 2.191, 21.258], [0.322, 2.01, 19.146], [8.218, 5.694, 21.446], [0.714, 7.125, 17.178], [5.685, 2.206, 21.256], [7.101, 0.448, 21.738], [2.963, 9.199, 21.444], [2.979, 0.529, 17.942], [5.726, 0.45, 23.204], [5.058, 9.407, 15.751], [5.675, 9.211, 19.091], [8.537, 7.441, 23.265], [6.872, 4.039, 19.673], [8.213, 2.2, 21.451], [3.287, 7.452, 23.263], [3.402, 5.747, 17.704], [4.434, 2.2, 22.842], [1.618, 7.28, 19.54], [1.848, 0.448, 21.738], [6.428, 8.922, 17.175], [3.287, 0.447, 23.263], [3.034, 3.822, 15.511], [0.436, 9.2, 21.252], [5.728, 7.449, 23.209], [5.225, 5.744, 19.158], [2.865, 3.807, 17.776], [3.286, 3.952, 23.273], [4.436, 5.699, 22.842], [8.124, 4.6, 18.181], [5.686, 9.194, 21.249], [3.072, 1.36, 12.224], [1.522, 2.005, 17.46], [1.796, 0.645, 19.62], [0.443, 5.694, 21.259], [6.061, 0.704, 15.765], [0.477, 0.443, 23.212], [8.21, 9.196, 21.455], [9.785, 0.286, 18.393], [4.062, 9.302, 17.58], [6.545, 6.978, 12.801], [9.306, 8.674, 19.481], [9.145, 9.381, 15.42], [0.826, 5.699, 14.892], [3.106, 7.134, 11.156], [3.68, 7.568, 15.63], [8.938, 2.549, 12.377], [0.498, 1.713, 12.895], [7.581, 7.243, 16.292], [0.437, 3.301, 14.736], [4.361, 2.149, 15.328], [6.503, 5.736, 17.659], [9.201, 6.283, 18.932], [2.905, 5.83, 14.764], [4.222, 2.222, 17.448]]}, "run_times": ["melt and quench of 2 cells with the learned potential PET-MAD, 64 runs (161 atoms): 2,178 to 7,550 s each on 4 vCPUs (AMD EPYC, Intel Xeon).", "r²SCAN relaxation, 127 runs (161 atoms): 115 to 838 s each on 16 vCPUs (AMD EPYC, Intel Xeon).", "HSE06 single point, 4 runs (161 atoms): 594 to 730 s each on 16 vCPUs (AMD EPYC)."]}